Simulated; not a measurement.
{"formula": "La2CuGa3", "space_group": "Pmm2", "property": "relaxed structure and formation energy", "method": {"name": "r²SCAN", "program": "dft", "known_error": "On alloys and other crystals with few anions or none in our tests, it missed measured formation enthalpies by 0.05 eV per atom and volumes by 1.5% on average. Its competing phases and elements may have used any of our builds. Put on one zero, their energies agreed within 0.13 meV per atom in nine of ten, but about one magnetic run in fifty ended in another state."}, "notes": ["A learned potential took the relaxation's first steps, and DFT finished it. No distortion of lower symmetry was looked for, except any that an order of spins or orbitals brings, so the crystal may be unstable against one.", "The hull is built from a list of measured and predicted phases of these elements, in the same method. Most of those were relaxed by a learned potential and then loosely by DFT, which in a few left the potential's cell as it was.", "In our tests the cohesive energies of 22 transition metals missed by 0.4 eV per atom on average, and a compound carries its elements' errors in proportion.", "The states at the Fermi level are averaged over about 0.1 eV.", "A label such as La1 counts that element's sites, in the structure's order.", "The formation energy is relative to double hcp La, fcc Cu and α-Ga."], "structure": {"cell": {"a": 4.401, "b": 4.246, "c": 7.515}, "sites": [["La", "1a", 0, 0, 0], ["La", "1b", 0, 0.5, 0.5025], ["Cu", "1c", 0.5, 0, 0.3354], ["Ga", "1c", 0.5, 0, 0.6612], ["Ga", "1d", 0.5, 0.5, 0.1734], ["Ga", "1d", 0.5, 0.5, 0.8385]], "relaxed_in": "r²SCAN", "before_relaxation": {"source": "a guess, made by putting other elements into another crystal's structure, and relaxing or resizing it with learned potentials", "space_group": "Pmm2", "cell": {"a": 4.186, "b": 4.357, "c": 7.597}, "sites": [["La", "1a", 0, 0, 0], ["La", "1b", 0, 0.5, 0.4943], ["Cu", "1c", 0.5, 0, 0.3274], ["Ga", "1c", 0.5, 0, 0.6558], ["Ga", "1d", 0.5, 0.5, 0.1699], ["Ga", "1d", 0.5, 0.5, 0.8329]]}}, "values": {"formation_energy_eV_per_atom": -0.635, "energy_above_hull_meV_per_atom": 29, "cohesive_energy_eV_per_atom": 4.01, "band_gap_eV": 0.0, "states_at_fermi_level_per_eV_per_atom": 0.81, "unenhanced_sommerfeld_coefficient_mJ_per_K2_per_mol_of_atoms": 1.9, "density_g_per_cm3": 6.51, "volume_Å3_per_atom": 23.41, "magnetic_order": "none", "dimensions_of_bonding": 3, "is_polar": true, "nearest_neighbours_Å": {"Cu–Ga": 2.45, "Ga–Ga": 2.51, "La–Ga": 3.28}, "neighbours": {"La1": "10 Ga (4 at 3.29, 4 at 3.32 and 2 at 3.36 Å) and 2 Cu at 3.35 Å", "La2": "8 Ga (4 at 3.28, 2 at 3.31 and 2 at 3.35 Å) and 4 Cu at 3.31 Å", "Cu": "3 Ga at 2.45 Å and 6 La (4 at 3.31 and 2 at 3.35 Å)", "Ga1": "1 Cu at 2.45 Å, 2 Ga at 2.51 Å and 6 La (4 at 3.28 and 2 at 3.36 Å)", "Ga2": "2 Cu at 2.45 Å, 1 Ga at 2.52 Å and 6 La (2 at 3.31 and 4 at 3.32 Å)", "Ga3": "3 Ga (2 at 2.51 and 1 at 2.52 Å) and 6 La (4 at 3.29 and 2 at 3.35 Å)"}, "lowest_mixture_of_other_formulas": [{"formula": "LaGa2", "space_group": "P6/mmm", "share_of_atoms": 0.75, "formation_energy_eV_per_atom": -0.819, "structure_is_from": "the Materials Project"}, {"formula": "LaCu2", "space_group": "P6/mmm", "share_of_atoms": 0.25, "formation_energy_eV_per_atom": -0.195, "structure_is_from": "the Materials Project"}], "energy_above_that_mixture_meV_per_atom": 29}, "notes_on_the_results": {"notes": ["Another structure of this formula, one built by analogy with a form of Sm₂CuGa₃, in space group P3m1, lies 1 meV per atom below the crystal, which counts as a tie, and has nearly the same volume.", "No lower state came from starting with parallel or opposed spins."]}, "run_times": {"relaxation_and_ground_state": ["The learned potential PET-MAD, first guess at the structure, which DFT may not use (6 atoms): 17 s on 4 vCPUs (AMD EPYC).", "r²SCAN single point, 11 runs: from 12 s (6 atoms, 216 k-points, light settings) to 45 s (12 atoms, 112 k-points, spin-polarised, light settings) on 4 vCPUs (AMD EPYC), summing to 4.6 min.", "r²SCAN single point (12 atoms, 108 k-points, spin-polarised, light settings): 14 s on 16 vCPUs (AMD EPYC).", "r²SCAN relaxation (6 atoms, 280 k-points, 6 steps): 42 s on 4 vCPUs (AMD EPYC).", "r²SCAN single point with band energies (6 atoms, 336 k-points, bands at 282 k-points): 15 s on 16 vCPUs (AMD EPYC).", "Together these used 30 vCPU-minutes."]}}